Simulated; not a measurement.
{"formula": "C10H10O7", "space_group": "P-1", "property": "electric field gradients and quadrupole couplings", "method": {"name": "r²SCAN+rVV10", "program": "dft", "known_error": "In our tests on 74 crystals, 83 quadrupole couplings of various elements lay typically 10% from the measured ones, and within 25% four times in five, though small ones can be far off."}, "notes": ["The gradients are for atoms at rest. Vzz is the tensor's principal value of largest size. A coupling is the size of eQVzz/h, for the isotope's tabulated quadrupole moment Q (Stone, IAEA, INDC(NDS)-0833, 2021). A site's number counts its element's sites in the structure's order.", "Our tests had no ²H. Where water or a CH₃, NH₃ or NH₄ group turns, a measured coupling is an average, and can be far smaller.", "The remaining notes are on the crystal's structure and ground state.", "In a crystal of molecules, the gap in r²SCAN+rVV10 was typically 35 to 45% narrower than by G₀W₀ in our tests."], "caution": "Some of these results are doubtful; see the notes after them.", "structure": {"cell": {"a": 7.539, "b": 8.852, "c": 8.822, "alpha": 113.43, "beta": 108.89, "gamma": 95.63}, "sites": [["C", "2i", 0.005, 0.3053, 0.3101], ["C", "2i", 0.0553, 0.6109, 0.7948], ["C", "2i", 0.0593, 0.546, 0.2504], ["C", "2i", 0.1798, 0.3811, 0.4609], ["C", "2i", 0.1833, 0.146, 0.9284], ["C", "2i", 0.2331, 0.6219, 0.4023], ["C", "2i", 0.2492, 0.6845, 0.9467], ["C", "2i", 0.2485, 0.3036, 0.5834], ["C", "2i", 0.293, 0.5397, 0.5077], ["C", "2i", 0.3485, 0.7911, 0.4499], ["H", "2i", 0.0124, 0.6121, 0.1707], ["H", "2i", 0.0268, 0.1202, 0.8578], ["H", "2i", 0.0876, 0.8146, 0.7229], ["H", "2i", 0.1884, 0.1234, 0.6412], ["H", "2i", 0.2128, 0.0864, 0.0181], ["H", "2i", 0.2465, 0.284, 0.0071], ["H", "2i", 0.4016, 0.0987, 0.8579], ["H", "2i", 0.4249, 0.6283, 0.1199], ["H", "2i", 0.4254, 0.5992, 0.6284], ["H", "2i", 0.4226, 0.0295, 0.3802], ["O", "2i", 0.1326, 0.161, 0.5431], ["O", "2i", 0.2601, 0.0736, 0.7945], ["O", "2i", 0.2954, 0.5811, 0.0178], ["O", "2i", 0.3001, 0.8605, 0.3519], ["O", "2i", 0.3534, 0.8242, 0.9955], ["O", "2i", 0.4047, 0.3745, 0.7142], ["O", "2i", 0.497, 0.1417, 0.3987]], "relaxed_in": "r²SCAN+rVV10", "starting_structure": "a measured one from the Crystallography Open Database"}, "values": {"sites": {"C1": {"Vzz_1e21_V_per_m2": 4.27, "asymmetry": 0.2}, "C2": {"Vzz_1e21_V_per_m2": 2.13, "asymmetry": 0.58}, "C3": {"Vzz_1e21_V_per_m2": 4.08, "asymmetry": 0.1}, "C4": {"Vzz_1e21_V_per_m2": 2.15, "asymmetry": 0.59}, "C5": {"Vzz_1e21_V_per_m2": 4.38, "asymmetry": 0.05}, "C6": {"Vzz_1e21_V_per_m2": 2.1, "asymmetry": 0.66}, "C7": {"Vzz_1e21_V_per_m2": 3.55, "asymmetry": 0.82}, "C8": {"Vzz_1e21_V_per_m2": 3.68, "asymmetry": 0.71}, "C9": {"Vzz_1e21_V_per_m2": 4.12, "asymmetry": 0.1}, "C10": {"Vzz_1e21_V_per_m2": 3.73, "asymmetry": 0.77}, "H1": {"Vzz_1e21_V_per_m2": 2.86, "asymmetry": 0.02, "isotope": "2H", "quadrupole_coupling_size_MHz": 0.198, "highest_NQR_line_MHz": 0.149}, "H2": {"Vzz_1e21_V_per_m2": 2.71, "asymmetry": 0.09, "isotope": "2H", "quadrupole_coupling_size_MHz": 0.187, "highest_NQR_line_MHz": 0.144}, "H3": {"Vzz_1e21_V_per_m2": 2.66, "asymmetry": 0.01, "isotope": "2H", "quadrupole_coupling_size_MHz": 0.184, "highest_NQR_line_MHz": 0.139}, "H4": {"Vzz_1e21_V_per_m2": 1.88, "asymmetry": 0.11, "isotope": "2H", "quadrupole_coupling_size_MHz": 0.13, "highest_NQR_line_MHz": 0.101}, "H5": {"Vzz_1e21_V_per_m2": 2.69, "asymmetry": 0.08, "isotope": "2H", "quadrupole_coupling_size_MHz": 0.186, "highest_NQR_line_MHz": 0.143}, "H6": {"Vzz_1e21_V_per_m2": 2.67, "asymmetry": 0.09, "isotope": "2H", "quadrupole_coupling_size_MHz": 0.185, "highest_NQR_line_MHz": 0.143}, "H7": {"Vzz_1e21_V_per_m2": 3.21, "asymmetry": 0.16, "isotope": "2H", "quadrupole_coupling_size_MHz": 0.222, "highest_NQR_line_MHz": 0.175}, "H8": {"Vzz_1e21_V_per_m2": 2.86, "asymmetry": 0.1, "isotope": "2H", "quadrupole_coupling_size_MHz": 0.197, "highest_NQR_line_MHz": 0.153}, "H9": {"Vzz_1e21_V_per_m2": 2.83, "asymmetry": 0.02, "isotope": "2H", "quadrupole_coupling_size_MHz": 0.195, "highest_NQR_line_MHz": 0.147}, "H10": {"Vzz_1e21_V_per_m2": 2.22, "asymmetry": 0.16, "isotope": "2H", "quadrupole_coupling_size_MHz": 0.153, "highest_NQR_line_MHz": 0.121}, "O1": {"Vzz_1e21_V_per_m2": 12.1, "asymmetry": 0.09, "Vzz_axis": "at 47° to the line to its nearest atom, an H", "isotope": "17O", "quadrupole_coupling_size_MHz": 7.47, "highest_NQR_line_MHz": 2.24}, "O2": {"Vzz_1e21_V_per_m2": -15.9, "asymmetry": 0.89, "Vzz_axis": "at 85° to the line to its nearest atom, an H", "isotope": "17O", "quadrupole_coupling_size_MHz": 9.87, "highest_NQR_line_MHz": 2.66}, "O3": {"Vzz_1e21_V_per_m2": 13.0, "asymmetry": 0.21, "Vzz_axis": "at 41° to the line to its nearest atom, an H", "isotope": "17O", "quadrupole_coupling_size_MHz": 8.04, "highest_NQR_line_MHz": 2.39}, "O4": {"Vzz_1e21_V_per_m2": -13.0, "asymmetry": 0.39, "Vzz_axis": "at 87° to its shortest bond (to C)", "isotope": "17O", "quadrupole_coupling_size_MHz": 8.08, "highest_NQR_line_MHz": 2.36}, "O5": {"Vzz_1e21_V_per_m2": -13.9, "asymmetry": 0.2, "Vzz_axis": "at 88° to its shortest bond (to C)", "isotope": "17O", "quadrupole_coupling_size_MHz": 8.62, "highest_NQR_line_MHz": 2.57}, "O6": {"Vzz_1e21_V_per_m2": -13.8, "asymmetry": 0.34, "Vzz_axis": "at 88° to its shortest bond (to C)", "isotope": "17O", "quadrupole_coupling_size_MHz": 8.57, "highest_NQR_line_MHz": 2.52}, "O7": {"Vzz_1e21_V_per_m2": 12.4, "asymmetry": 0.15, "Vzz_axis": "at 47° to the line to its nearest atom, an H", "isotope": "17O", "quadrupole_coupling_size_MHz": 7.66, "highest_NQR_line_MHz": 2.29}}}, "ground_state": {"method": "r²SCAN+rVV10", "program": "dft", "energy_above_hull_meV_per_atom": 152, "magnetic_order": "none"}, "notes_on_the_results": {"notes": ["By Löwdin's projections, O2's p orbital along the axis of Vzz holds 1.90 electrons, and the two across it 1.49 each on average; O5's p orbital along the axis of Vzz holds 1.81 electrons, and the two across it 1.48 each on average; O6's p orbital along the axis of Vzz holds 1.83 electrons, and the two across it 1.49 each on average. These counts move charge from anions to cations, so they compare only between sites with like neighbours, and to about 0.03 electron. In our tests such counts followed large changes of a gradient, but not always those of about 10%.", "Where the asymmetry is near 1, Vzz's sign and axis say little.", "The remaining notes are on the crystal's structure and ground state.", "Its volume ends 6% smaller than in the measured structure from which it began. The calculation leaves out thermal and zero-point expansion."]}, "run_times": {"this_property": ["r²SCAN+rVV10 single point with electric field gradients (54 atoms, 96 k-points): 13 s on 16 vCPUs (AMD EPYC).", "r²SCAN+rVV10 single point (54 atoms, 96 k-points): 28 s on 16 vCPUs (AMD EPYC).", "Together these used 11 vCPU-minutes."]}}